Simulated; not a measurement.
{"material": "amorphous P₂Ti₂O₉ on GaN", "family": "amorphous insulators on GaN and silicon carbide", "design": {"channel": "GaN", "host": "Ti", "guest": "P", "share": 0.5, "nitrogen": 0}, "what": "one cell of amorphous P₂Ti₂O₉", "formula": "Ti16O72P16", "method": "Quenched from the melt with the learned potential PET-MAD, which also gave the vibrations, and relaxed with its cell in r²SCAN (our DFT code). The gap with vibrations is from one snapshot, so its difference from the gap at rest is noisy. A gap is at Γ. It passes over one filled level for every 20 anions, and up to as many empty ones that are spread over fewer than ten atoms. The optical permittivity is from r²SCAN in VASP.", "check_against_measurements": {"summary": "Barriers for holes were compared with 18 photoemission values from three groups, mostly of simple oxides on GaN. A change of insulator within one group's values was 0.63 eV off, against 1.03 eV for predicting no change, but among the metal oxides alone it was hardly better than predicting no change. Barriers for electrons failed the same check (1.6 eV off, no better than no change), and oxynitrides, the interface's own dipole and the other properties are unchecked.", "properties": {"barrier for holes": {"bar": "missed, with an error in a change of 0.63 eV, where 0.5 was allowed and predicting no change gives 1.03", "least_change_taken_as_resolved": "0.65 eV"}}, "failed": {"barrier for electrons": "an error in a change of 1.63 eV, against a bar of 0.50 and 1.60 for predicting no change"}}, "known_limit": "Against 12 measured cases on GaN and SiC, ten of this method's conduction edges were within about 0.8 eV, as often high as low. MgO's was about 3 eV too low, and that of an oxide of Al and Ti 1.5 eV too high. So a change in the barrier for electrons between insulators was no better than predicting none.", "caveats": ["By our own rule, a cell is partly crystallised if its cations' strongest Bragg peak is over half a perfect crystal's. Glassy ones have 0.15 to 0.4 of it, and some lie between.", "The hybrid's gaps of these glasses can miss those of real films by about 2 eV either way. Silica's is 9.9 eV against a measured 8.9 (Afanas'ev and Stesmans, 2000), and MgO's barriers on GaN are 2.3 eV for holes and 0.1 for electrons, against a measured 1.2 and 2.8 (Supardan and colleagues, 2019)."], "quench_ps": 14.7, "partly_crystallised": false, "density_g_cm3": 2.578, "optical_permittivity_zz": 3.107, "gap_ev": {"r2scan": 3.496, "hse06": 4.802, "dielectric_dependent_pbe0": 6.309, "dielectric_dependent_pbe0_with_vibrations": 5.954}, "cations": {"P": {"anions_around": 4.0, "median_bond_angstrom": 1.537}, "Ti": {"anions_around": 5.125, "median_bond_angstrom": 1.909}}, "largest_force_left_ev_angstrom": 0.04, "structure_from_learned_potential": {"lattice_angstrom": [[11.599, 0.0, 0.0], [0.0, 11.599, 0.0], [0.0, 0.0, 11.599]], "sites_fractional": [["O", 0.5572, 0.9597, 0.9852], ["P", 0.556, 0.0757, 0.6595], ["Ti", 0.5097, 0.8019, 0.9797], ["O", 0.888, 0.6431, 0.2379], ["P", 0.4292, 0.1004, 0.2143], ["O", 0.5225, 0.984, 0.565], ["O", 0.2923, 0.3277, 0.7344], ["P", 0.8322, 0.3536, 0.0624], ["O", 0.706, 0.7468, 0.305], ["O", 0.9414, 0.4565, 0.5948], ["Ti", 0.6244, 0.2899, 0.2316], ["O", 0.1001, 0.5671, 0.856], ["O", 0.0448, 0.7613, 0.7436], ["O", 0.5361, 0.1578, 0.1663], ["O", 0.8251, 0.9423, 0.5985], ["Ti", 0.1715, 0.8449, 0.6724], ["O", 0.3439, 0.6642, 0.3108], ["O", 0.2818, 0.2912, 0.5194], ["Ti", 0.3979, 0.2949, 0.3873], ["O", 0.8905, 0.6014, 0.7616], ["O", 0.7148, 0.4248, 0.5515], ["P", 0.7938, 0.0942, 0.2786], ["O", 0.4704, 0.7248, 0.8379], ["O", 0.6707, 0.1264, 0.6297], ["O", 0.1824, 0.9887, 0.0138], ["O", 0.671, 0.4071, 0.3403], ["O", 0.4553, 0.1548, 0.6793], ["O", 0.0519, 0.5446, 0.0588], ["O", 0.9532, 0.091, 0.5422], ["O", 0.8786, 0.237, 0.019], ["Ti", 0.9307, 0.9401, 0.4821], ["Ti", 0.5437, 0.6258, 0.6016], ["Ti", 0.8086, 0.794, 0.9452], ["O", 0.2697, 0.3579, 0.3079], ["O", 0.8481, 0.9374, 0.9921], ["O", 0.3547, 0.8777, 0.9505], ["O", 0.8372, 0.8084, 0.7869], ["Ti", 0.82, 0.5627, 0.5788], ["O", 0.8932, 0.7156, 0.5944], ["P", 0.9196, 0.7278, 0.7219], ["O", 0.5696, 0.0028, 0.777], ["O", 0.0448, 0.0044, 0.3546], ["O", 0.4482, 0.1319, 0.9023], ["O", 0.7046, 0.3355, 0.1034], ["O", 0.0782, 0.8909, 0.5664], ["Ti", 0.3228, 0.1824, 0.7986], ["P", 0.227, 0.8938, 0.9341], ["O", 0.4958, 0.7755, 0.585], ["O", 0.7034, 0.1834, 0.3217], ["Ti", 0.9972, 0.5366, 0.2045], ["P", 0.9696, 0.3566, 0.6775], ["O", 0.1207, 0.6398, 0.2708], ["Ti", 0.9526, 0.536, 0.9012], ["Ti", 0.8433, 0.0919, 0.6508], ["O", 0.1536, 0.296, 0.1348], ["P", 0.4334, 0.8814, 0.5367], ["O", 0.9131, 0.1697, 0.2907], ["O", 0.1984, 0.9337, 0.8093], ["Ti", 0.8206, 0.0888, 0.9638], ["O", 0.8138, 0.6036, 0.4302], ["O", 0.0683, 0.4194, 0.297], ["O", 0.549, 0.5365, 0.4701], ["O", 0.2255, 0.1926, 0.9183], ["O", 0.2643, 0.6043, 0.1167], ["Ti", 0.4053, 0.8138, 0.2523], ["P", 0.152, 0.326, 0.263], ["O", 0.3194, 0.9036, 0.5935], ["O", 0.8987, 0.404, 0.1637], ["P", 0.6205, 0.4213, 0.4615], ["O", 0.8068, 0.9994, 0.3651], ["O", 0.9827, 0.3926, 0.8011], ["Ti", 0.1825, 0.6205, 0.9721], ["P", 0.0343, 0.1105, 0.2847], ["O", 0.6826, 0.6236, 0.6507], ["P", 0.3715, 0.6504, 0.7888], ["P", 0.2396, 0.672, 0.2276], ["P", 0.2211, 0.274, 0.6318], ["O", 0.0968, 0.3219, 0.6256], ["O", 0.8632, 0.0833, 0.8159], ["O", 0.1165, 0.2104, 0.3315], ["O", 0.6644, 0.1327, 0.9269], ["P", 0.558, 0.0605, 0.9039], ["O", 0.4305, 0.8716, 0.4076], ["O", 0.4787, 0.3437, 0.267], ["Ti", 0.1894, 0.1437, 0.0637], ["O", 0.3232, 0.1395, 0.143], ["O", 0.2194, 0.1469, 0.6751], ["O", 0.7778, 0.071, 0.1528], ["O", 0.8999, 0.6749, 0.9698], ["P", 0.8222, 0.709, 0.3392], ["O", 0.4338, 0.9709, 0.2086], ["O", 0.4051, 0.1406, 0.3408], ["O", 0.8323, 0.4414, 0.9648], ["O", 0.5274, 0.3272, 0.4848], ["O", 0.0633, 0.0934, 0.1579], ["O", 0.4795, 0.7603, 0.1267], ["O", 0.9067, 0.7979, 0.388], ["O", 0.2524, 0.8063, 0.2007], ["O", 0.2785, 0.7171, 0.7241], ["O", 0.4323, 0.5669, 0.703], ["O", 0.8867, 0.2592, 0.6621], ["O", 0.321, 0.5844, 0.8919], ["O", 0.1634, 0.7795, 0.9615], ["O", 0.6581, 0.7583, 0.9672]]}, "structure_after_r2scan": {"lattice_angstrom": [[11.387, -0.007, 0.221], [-0.007, 11.814, -0.389], [0.221, -0.389, 11.571]], "sites_fractional": [["O", 0.5503, 0.9638, 0.9759], ["P", 0.5564, 0.0777, 0.657], ["Ti", 0.5088, 0.8068, 0.9729], ["O", 0.8814, 0.6491, 0.2279], ["P", 0.4194, 0.0879, 0.2201], ["O", 0.5247, 0.9884, 0.5561], ["O", 0.282, 0.324, 0.7449], ["P", 0.8246, 0.3573, 0.0599], ["O", 0.7057, 0.7351, 0.3506], ["O", 0.9458, 0.4472, 0.5929], ["Ti", 0.6365, 0.2562, 0.2281], ["O", 0.0962, 0.5628, 0.8539], ["O", 0.0568, 0.7493, 0.737], ["O", 0.5395, 0.1239, 0.1756], ["O", 0.8279, 0.9439, 0.5849], ["Ti", 0.1774, 0.843, 0.6725], ["O", 0.3418, 0.6591, 0.3001], ["O", 0.2823, 0.2783, 0.5275], ["Ti", 0.3963, 0.2929, 0.3875], ["O", 0.8902, 0.6039, 0.7608], ["O", 0.7207, 0.4274, 0.5351], ["P", 0.7903, 0.1074, 0.3012], ["O", 0.4806, 0.7261, 0.8283], ["O", 0.6737, 0.1271, 0.6294], ["O", 0.1726, 0.9863, 0.0232], ["O", 0.6757, 0.3915, 0.3257], ["O", 0.4551, 0.1575, 0.6833], ["O", 0.0409, 0.5457, 0.0563], ["O", 0.9687, 0.0889, 0.5498], ["O", 0.8814, 0.2477, 0.0019], ["Ti", 0.9498, 0.9374, 0.4805], ["Ti", 0.5537, 0.6341, 0.584], ["Ti", 0.8153, 0.8097, 0.9472], ["O", 0.269, 0.3725, 0.3264], ["O", 0.8434, 0.9591, 0.9981], ["O", 0.3484, 0.871, 0.9514], ["O", 0.8509, 0.8142, 0.7883], ["Ti", 0.8306, 0.5566, 0.5699], ["O", 0.9018, 0.7086, 0.5931], ["P", 0.9272, 0.723, 0.7205], ["O", 0.5665, 0.0046, 0.769], ["O", 0.0552, 0.0166, 0.3528], ["O", 0.4428, 0.1336, 0.9059], ["O", 0.697, 0.3281, 0.0982], ["O", 0.0818, 0.888, 0.5689], ["Ti", 0.3189, 0.1848, 0.8048], ["P", 0.2189, 0.8905, 0.9393], ["O", 0.5075, 0.7843, 0.5832], ["O", 0.6896, 0.1789, 0.3613], ["Ti", 0.989, 0.5342, 0.2036], ["P", 0.9607, 0.3529, 0.6768], ["O", 0.1153, 0.6319, 0.2729], ["Ti", 0.9431, 0.5414, 0.9036], ["Ti", 0.8472, 0.0918, 0.6478], ["O", 0.1671, 0.2985, 0.1456], ["P", 0.4415, 0.8807, 0.5327], ["O", 0.9104, 0.1804, 0.328], ["O", 0.1928, 0.928, 0.8158], ["Ti", 0.8234, 0.1004, 0.9523], ["O", 0.8479, 0.592, 0.4207], ["O", 0.0603, 0.4235, 0.3011], ["O", 0.5622, 0.5402, 0.452], ["O", 0.2148, 0.1863, 0.9254], ["O", 0.2582, 0.5979, 0.1068], ["Ti", 0.4002, 0.8074, 0.2483], ["P", 0.1538, 0.3353, 0.2743], ["O", 0.3233, 0.9033, 0.5921], ["O", 0.892, 0.4017, 0.1649], ["P", 0.6248, 0.4208, 0.4474], ["O", 0.8129, 0.9953, 0.3466], ["O", 0.9662, 0.3967, 0.8009], ["Ti", 0.1791, 0.6225, 0.9671], ["P", 0.0331, 0.1239, 0.2971], ["O", 0.6908, 0.6267, 0.639], ["P", 0.378, 0.6558, 0.777], ["P", 0.2342, 0.665, 0.2238], ["P", 0.2177, 0.2642, 0.6394], ["O", 0.0896, 0.3057, 0.6333], ["O", 0.8746, 0.0813, 0.8069], ["O", 0.1194, 0.2225, 0.3403], ["O", 0.6633, 0.1317, 0.9228], ["P", 0.5532, 0.0618, 0.8997], ["O", 0.4397, 0.8602, 0.4033], ["O", 0.4835, 0.3137, 0.2626], ["Ti", 0.1861, 0.1439, 0.0718], ["O", 0.324, 0.1328, 0.1427], ["O", 0.2183, 0.1417, 0.6816], ["O", 0.7689, 0.1274, 0.1738], ["O", 0.9004, 0.688, 0.9691], ["P", 0.8305, 0.7037, 0.349], ["O", 0.4084, 0.9603, 0.2122], ["O", 0.3902, 0.1351, 0.3463], ["O", 0.823, 0.4513, 0.9752], ["O", 0.5232, 0.3403, 0.4822], ["O", 0.0481, 0.1123, 0.1651], ["O", 0.4789, 0.7584, 0.1162], ["O", 0.9188, 0.7953, 0.3886], ["O", 0.2427, 0.7957, 0.2035], ["O", 0.2878, 0.7243, 0.7179], ["O", 0.4385, 0.5728, 0.6836], ["O", 0.8715, 0.2612, 0.6592], ["O", 0.3216, 0.5948, 0.878], ["O", 0.1532, 0.7785, 0.9624], ["O", 0.664, 0.7718, 0.9611]]}, "run_times": ["r²SCAN and HSE06 on the channel's crystal in our DFT code (4 atoms): 11 s on 16 vCPUs (Intel Xeon).", "melt, quench and vibrations of the glass with PET-MAD, 6 runs (104 atoms): 1,196 to 1,385 s each on 4 vCPUs (Intel Xeon).", "r²SCAN relaxation of the glass in our DFT code, 6 runs (104 atoms): 151 to 1,055 s each on 16 vCPUs (AMD EPYC, Intel Xeon).", "levels of the glass in our DFT code, once with HSE06 and twice with dielectric-dependent PBE0, 6 runs (104 atoms): 420 to 605 s each on 16 vCPUs (AMD EPYC, Intel Xeon).", "melt and quench of the insulator on the channel with PET-MAD, 10 runs (294 atoms): 1,261 to 2,112 s each on 16 vCPUs (AMD EPYC).", "r²SCAN relaxation of the stack in our DFT code, 10 runs (384 atoms): 366 to 934 s each on 16 vCPUs (AMD EPYC, Intel Xeon)."]}